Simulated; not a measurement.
{"property": "core-level binding energies and their shifts (XPS)", "surface": "amorphous Si₃N₄ with 4.3 NH₂ and 4.3 NH per nm²", "species": "MeSO3H (methanesulfonic acid), after a reaction on the surface. It is split into CH3O3S (bonded to the surface's Si) and H (bonded to the surface's N). Within the adsorbate 1 O–H bond opened. Within the slab 2 Si–N bonds opened and 1 Si–N bond formed.", "structure_from": "r²SCAN+rVV10 in our DFT code relaxed it, after a search with a learned potential. That search was for the whole adsorbate and met this product on the way, so other products may lie lower, and the barrier to it wasn't calculated. In that functional it lies at -2.02 eV from the clean slab and the free adsorbate.", "slab": "The slab was cut from a glass that learned NEP potentials quenched from the melt, and that r²SCAN+rVV10 relaxed to zero stress. Its lower part is held, and the cut bonds there are capped with H. The learned PET-MAD-S 1.6 annealed both the glass and the slab's top, and r²SCAN+rVV10 then chose among several forms. Here its cell has 31 Si, 46 N, 32 H, C, S and 3 O in all, on 1.16 nm², which makes 0.86 of the added species per nm². This is one patch of 1.2 nm² of one glass, whose sites differ from each other and from other patches'. Its top has tetrahedra that share an edge, which may be unusually reactive. The clean face is metastable, as a rearranged form of a slab of 105 atoms lies about 2.9 eV lower in r²SCAN+rVV10.", "definition": "A binding energy is the energy that takes one electron out of that atom's core shell, with the other electrons relaxed and the nuclei held, as in the main line of an X-ray photoelectron spectrum (XPS). It counts from the clean face's vacuum level, with the substrate's own lines held where they are on the clean face, as spectra are aligned in practice. A measured spectrum counts from the sample's Fermi level, and so lies several eV lower, so it's the distances between the lines here, the substrate's included, that compare with one. A shift is this line less the other, so that a positive one is a higher binding energy. Its initial-state part is the change in the depth of the shell's Kohn–Sham level without a hole, and its final-state part is the rest, which is negative where the hole is better screened. Satellites, multiplets and vibrations are left out.", "method": "Plane-wave PAW DFT in VASP 6.6.1, in r²SCAN, HSE06 and PBEsol, all on that one structure, with a cutoff of 450 eV, real-space projectors, Gaussian smearing of 0.05 eV, the Γ point, and the Coulomb kernel cut off across the vacuum. The PAW files are Si_GW, N_GW, H, C, S_GW and O. Each energy is the difference of two self-consistent total energies, with and without the hole (ΔSCF). The hole is spherical and has no spin, and the rest of the core is frozen. The runs have no spin. The electron leaves the slab. Our own classical correction turns the thin slab, with a hole in every cell, into a thick solid with one hole. It treats the hole as a charge in a layered dielectric (after Komsa and Pasquarello, Phys. Rev. Lett. 110, 095505, 2013), whose permittivity is the slab's own answer to a field in r²SCAN. With a hole the bands' fillings are held, with few or no empty bands, so VASP's warnings of too few bands and of their order are expected. The energy is minimised until a step gains under 3 meV, or for at most 16 steps (twice, if those still gain over 30), in PBEsol from the ground state's orbitals, and then in each other functional from the last one's. That aims at the state which grows out of the ground state, though where the hole pulls an empty level down, electrons can drift into it. Charges are Bader's, from critic2, and count the hole's own. They're only a rough guide to a shift, since a hole makes its atom's basin swell, and the border between two atoms of one element moves easily. So a species' gain of Bader electrons overstates what the hole draws from the slab, most of all where its atom is bonded to the surface. A bond here is a distance within about 0.4 Å of the sum of two covalent radii.", "scale": "The calculation gives only differences, so each functional is made to match one measured line of each element, which no shift depends on: O 1s at 539.9 eV in H2O gas (as given by Ozaki et al., 2016); S 2p3/2 at 170.2 eV in H2S gas (as given by Jolly, 1980); C 1s at 290.84 eV in CH4 gas (as given by Wang and Chong, 2025); Si 2p3/2 at 107.1 eV in SiH4 gas (our estimate from the 107.3 eV that Ozaki et al., 2016 give for Si 2p, which we take for the doublet's centre); N 1s at 405.52 eV in NH3 gas (as given by Jana and Herbert, 2023).", "known_errors": "Our lab check was on OH, water and small molecules on oxides, half of them on TiO₂. r²SCAN missed 14 measured shifts between two lines of one element in one sample by 0.30 eV on average, or 11% of their mean size (HSE06 by 0.31 eV and PBEsol by 0.29 eV), and by 1.1 at most, and had the right sign in 14 of the 14 of 0.2 eV or more. It missed 4 distances between lines of unlike elements by 0.34 eV on average, or 0.16% (HSE06 by 0.26 eV and PBEsol by 0.53 eV), and by 0.5 at most. That met our own marks. It had no case like this one, with such a species on this sort of substrate, so these values' errors may be larger. On the molecules by which we chose the PAW files, r²SCAN's shifts differed on average from those of all-electron PySCF, whose whole core relaxes, by 0.03 eV for O (2%; 8 molecules; 0.05 eV in the final-state part alone), 0.29 eV for S (6%; 6 molecules; 0.05 eV in the final-state part alone), 0.05 eV for C (1%; 10 molecules; 0.03 eV in the final-state part alone), 0.18 eV for Si (7%; 6 molecules; 0.11 eV in the final-state part alone) and 0.04 eV for N (1%; 8 molecules; 0.02 eV in the final-state part alone). In tests on a few insulators and semiconductors, a line moved by 0.03 eV on average and 0.16 at most with the holes twice as far apart, at the same coverage (21 holes, in PBEsol); by 0.03 eV on average and 0.10 at most with a thicker slab (9 holes, in PBEsol); by 0.01 eV on average and 0.08 at most with a finer k-mesh (15 holes, in PBEsol); by 0.03 eV on average and 0.13 at most with a cutoff of 600 eV and exact projectors (9 holes, in r²SCAN). Between our thin slabs of one compound, the distance of the substrate's own lines from each other varies by up to about 0.4 eV (0.7 in SrTiO₃). No shift of a surface species from a free molecule was checked against measurements, and such a one also has the error of the face's vacuum level. The lines are for this coverage, and include the field of the species in the other cells. In three PBEsol tests outside metals, a quarter of the coverage moved a line by 0.14 to 0.37 eV, or 14 to 27% of the species' change to the vacuum level. A line also depends on its structure: bonds 0.02 Å shorter moved one molecule's Hf 4f by 0.22 eV.", "not_calculated": "The lines of 1 further sort of atom in or beside the species.", "substrate": {"about": "Its own lines are of a hole on one atom near the clean slab's middle, which is only 5 Å under its outermost atoms, moved by their initial-state shifts to the mean of that element's atoms there.", "binding_energy_eV": {"Si 2p3/2": {"r²SCAN": 105.23, "HSE06": 105.27, "PBEsol": 105.11}, "N 1s": {"r²SCAN": 401.02, "HSE06": 401.07, "PBEsol": 401.17}}, "standard_deviation_of_those_atoms'_levels_in_r²SCAN_eV": {"Si": 0.29, "N": 0.36}, "electronic_permittivity_in_the_slab's_middle_in_r²SCAN": 4.1, "change_of_the_vacuum_level_from_the_clean_face's_in_r²SCAN_eV": -0.04}, "lines": [{"line": "O 1s", "atom": "O1", "which_is": "O in CH3O3S, bonded to S, and to Si of the surface", "atoms_like_it_with_itself": 1, "bond_lengths_ang": {"S": [1.56], "surface Si": [1.72]}, "height_over_the_clean_face's_outermost_heavy_atom_ang": 0.0, "binding_energy_eV": {"r²SCAN": 537.39, "HSE06": 537.39, "PBEsol": 537.35}, "shifts": [{"from": "free MeSO3H's O bonded to S", "eV": {"HSE06": -1.06, "PBEsol": -1.17}, "initial-state_part_in_r²SCAN_eV": 0.48, "final-state_part_in_r²SCAN_eV": -1.53}], "in_r²SCAN": {"bader_charge_without_and_with_the_hole_e": [-1.47, -0.86], "species'_gain_of_bader_electrons_with_the_hole": 0.14, "correction_for_the_hole's_images_already_included_eV": 2.65}}, {"line": "S 2p3/2", "atom": "S2", "which_is": "S in CH3O3S, bonded to 3 O and C", "atoms_like_it_with_itself": 1, "bond_lengths_ang": {"O": [1.43, 1.44, 1.56], "C": [1.77]}, "height_over_the_clean_face's_outermost_heavy_atom_ang": 1.2, "binding_energy_eV": {"r²SCAN": 173.22, "HSE06": 173.43, "PBEsol": 172.83}, "shifts": [{"from": "free MeSO3H's S bonded to 3 O and C", "eV": {"r²SCAN": -1.65, "HSE06": -1.65, "PBEsol": -1.72}, "initial-state_part_in_r²SCAN_eV": -0.41, "final-state_part_in_r²SCAN_eV": -1.24}], "in_r²SCAN": {"bader_charge_without_and_with_the_hole_e": [3.2, 2.36], "species'_gain_of_bader_electrons_with_the_hole": 0.12, "correction_for_the_hole's_images_already_included_eV": 2.8}}, {"line": "C 1s", "atom": "C3", "which_is": "C in CH3O3S, bonded to 3 H and S", "atoms_like_it_with_itself": 1, "bond_lengths_ang": {"H": [1.09, 1.09, 1.09], "S": [1.77]}, "height_over_the_clean_face's_outermost_heavy_atom_ang": 2.5, "binding_energy_eV": {"r²SCAN": 290.71, "HSE06": 290.79, "PBEsol": 290.63}, "shifts": [{"from": "free MeSO3H's C bonded to 3 H and S", "eV": {"r²SCAN": -1.42, "HSE06": -1.42, "PBEsol": -1.47}, "initial-state_part_in_r²SCAN_eV": -0.46, "final-state_part_in_r²SCAN_eV": -0.96}], "in_r²SCAN": {"bader_charge_without_and_with_the_hole_e": [-0.17, -1.19], "species'_gain_of_bader_electrons_with_the_hole": 0.08, "correction_for_the_hole's_images_already_included_eV": 2.98}}, {"line": "O 1s", "atom": "O4", "which_is": "O in CH3O3S, bonded to S", "atoms_like_it_with_itself": 2, "bond_lengths_ang": {"S": [1.43]}, "height_over_the_clean_face's_outermost_heavy_atom_ang": 1.4, "binding_energy_eV": {"r²SCAN": 536.68, "HSE06": 536.68, "PBEsol": 536.69}, "shifts": [{"from": "free MeSO3H's O bonded to S", "eV": {"r²SCAN": -1.76, "HSE06": -1.77, "PBEsol": -1.83}, "initial-state_part_in_r²SCAN_eV": -0.54, "final-state_part_in_r²SCAN_eV": -1.22}], "in_r²SCAN": {"bader_charge_without_and_with_the_hole_e": [-1.33, -0.73], "species'_gain_of_bader_electrons_with_the_hole": 0.09, "correction_for_the_hole's_images_already_included_eV": 2.8}}, {"line": "Si 2p3/2", "atom": "Si5", "which_is": "surface Si bonded to 3 N, and to O of the species", "atoms_like_it_with_itself": 1, "bond_lengths_ang": {"N": [1.7, 1.71, 1.71], "species O": [1.72]}, "height_over_the_clean_face's_outermost_heavy_atom_ang": -1.4, "binding_energy_eV": {"r²SCAN": 106.3, "HSE06": 106.35, "PBEsol": 106.12}, "shifts": [{"from": "the substrate's own line", "eV": {"r²SCAN": 1.06, "HSE06": 1.08, "PBEsol": 1.01}, "initial-state_part_in_r²SCAN_eV": 0.7, "final-state_part_in_r²SCAN_eV": 0.36}], "in_r²SCAN": {"bader_charge_without_and_with_the_hole_e": [3.12, 3.15], "correction_for_the_hole's_images_already_included_eV": 2.39}}, {"line": "N 1s", "atom": "N6", "which_is": "surface N bonded to 3 H and Si", "atoms_like_it_with_itself": 1, "bond_lengths_ang": {"H": [1.02, 1.02, 1.03], "Si": [1.89]}, "hydrogen_bonds": ["donated to N, 2.05 Å from the H"], "height_over_the_clean_face's_outermost_heavy_atom_ang": -0.9, "binding_energy_eV": {"r²SCAN": 405.55, "HSE06": 405.59, "PBEsol": 405.39}, "shifts": [{"from": "the substrate's own line", "eV": {"r²SCAN": 4.53, "HSE06": 4.52, "PBEsol": 4.23}, "initial-state_part_in_r²SCAN_eV": 3.34, "final-state_part_in_r²SCAN_eV": 1.19}], "in_r²SCAN": {"bader_charge_without_and_with_the_hole_e": [-1.46, -1.4], "correction_for_the_hole's_images_already_included_eV": 2.4}}, {"line": "N 1s", "atom": "N7", "which_is": "surface N bonded to 3 Si", "atoms_like_it_with_itself": 1, "bond_lengths_ang": {"Si": [1.74, 1.78, 1.81]}, "height_over_the_clean_face's_outermost_heavy_atom_ang": -3.6, "binding_energy_eV": {"r²SCAN": 401.18, "HSE06": 401.24, "PBEsol": 401.3}, "shifts": [{"from": "the substrate's own line", "eV": {"r²SCAN": 0.16, "HSE06": 0.17, "PBEsol": 0.14}, "initial-state_part_in_r²SCAN_eV": 0.37, "final-state_part_in_r²SCAN_eV": -0.21}], "in_r²SCAN": {"bader_charge_without_and_with_the_hole_e": [-2.28, -1.71], "correction_for_the_hole's_images_already_included_eV": 2.18}}, {"line": "Si 2p3/2", "atom": "Si8", "which_is": "surface Si bonded to 4 N", "atoms_like_it_with_itself": 1, "bond_lengths_ang": {"N": [1.73, 1.73, 1.74, 1.78]}, "height_over_the_clean_face's_outermost_heavy_atom_ang": -3.6, "binding_energy_eV": {"r²SCAN": 105.41, "HSE06": 105.45, "PBEsol": 105.27}, "shifts": [{"from": "the substrate's own line", "eV": {"r²SCAN": 0.17, "HSE06": 0.19, "PBEsol": 0.16}, "initial-state_part_in_r²SCAN_eV": 0.2, "final-state_part_in_r²SCAN_eV": -0.03}], "in_r²SCAN": {"bader_charge_without_and_with_the_hole_e": [3.06, 2.97], "correction_for_the_hole's_images_already_included_eV": 2.19}}], "agreement_of_the_functionals": {"shifts_whose_sign_they_agree_on": 8, "shifts_whose_sign_they_disagree_on": 0, "their_mean_span": "0.09 eV, or 6% of the shifts' mean size"}, "clean_face's_top_atoms'_binding_energies_in_r²SCAN_eV": ["N bonded to 2 H and Si, 1.0 Å deep: 402.50", "Si bonded to 4 N, 2.6 Å deep: 105.38", "N bonded to H and 2 Si, 2.2 Å deep: 401.38", "N bonded to 3 Si, 3.2 Å deep: 400.43", "N bonded to 3 Si, 3.0 Å deep: 401.13"], "structure": {"about": "In Å, with z along the outward normal. The atoms with lines are numbered, and the rest of the species and the slab's nearest atoms follow.", "cell_ang": [[10.728, 0.0, 0.0], [0.593, 10.854, 0.0], [0.0, 0.0, 23.0]], "atoms": ["O1 0.00 0.00 0.00", "S2 0.78 -0.57 1.22", "C3 -0.36 -0.19 2.51", "O4 2.00 0.16 1.42", "Si5 0.60 0.85 -1.37", "N6 0.87 -4.09 -0.86", "N7 2.81 1.81 -3.64", "Si8 2.44 0.08 -3.56", "O 0.84 -2.00 1.09", "H -1.31 -0.65 2.27", "H -0.45 0.89 2.58", "H 0.05 -0.60 3.43", "H 0.33 -4.95 -0.98", "H 1.37 -4.10 0.03", "H 0.20 -3.31 -0.80", "N 0.82 2.46 -0.86", "N -0.74 0.78 -2.44", "N 1.95 -0.04 -1.90", "N 1.14 -0.52 -4.54", "Si 2.25 2.66 -5.05", "N 3.70 -0.75 -4.43", "Si 4.25 2.33 -2.67", "Si 2.11 -3.83 -2.27", "H 2.30 -0.89 -1.43", "H 0.19 2.82 -0.16", "H 1.76 2.85 -0.79", "N 3.81 2.94 -5.85", "H 0.28 -1.70 -2.15", "Si 1.41 0.12 -6.12", "N 2.75 -5.39 -2.41", "N 3.09 -2.62 -1.78", "N 5.24 0.91 -2.53", "Si 5.23 -0.23 -3.87", "H 2.61 -6.14 -1.75", "N 3.66 2.73 -1.07", "N -0.69 -2.01 -2.12"]}, "run_times": ["the ground state of a slab in VASP, in PBEsol and then r²SCAN and then HSE06, with its answer to a field (114 atoms): 473 s on 16 vCPUs (Intel Xeon).", "a core hole of a slab in VASP, in PBEsol and then r²SCAN and then HSE06, 8 runs (114 atoms): 278 to 391 s each on 16 vCPUs (AMD EPYC, Intel Xeon)."]}